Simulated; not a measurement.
{"formula": "NaAcOSe", "space_group": "P4/nmm", "property": "band gap", "method": {"name": "HSE06, without phonons or spin–orbit coupling, but for the values that name the coupling", "program": "dft", "known_error": "In our tests on 150 semiconductors to which it gave 1 to 4 eV, HSE06 missed the measured gap by 0.3 eV on average, and was up to about 1 eV too narrow in ionic ones."}, "notes": ["The change that spin–orbit coupling makes to the gap is from HSE06 made self-consistent with it.", "In our tests on 16 gaps under 4 eV, HSE06 with the coupling was 0.2 eV narrower than measured on average, and it can be 1 eV narrower in an ionic crystal."], "values": {"band_gap_eV": 3.45, "gap_type": "direct", "valence_top_at": "Γ", "conduction_bottom_at": "Γ", "least_direct_gap_eV": 3.45, "band_gap_with_spin_orbit_eV": 3.27, "least_direct_gap_with_spin_orbit_eV": 3.27}, "structure": {"origin_choice": 2, "cell": {"a": 4.296, "c": 9.886}, "sites": [["Na", "2a", 0.75, 0.25, 0], ["Ac", "2c", 0.25, 0.25, 0.374], ["O", "2b", 0.75, 0.25, 0.5], ["Se", "2c", 0.25, 0.25, 0.8103]], "relaxed_in": "r²SCAN", "starting_structure": "a calculated one from the Alexandria database"}, "ground_state": {"method": "r²SCAN", "program": "dft", "energy_above_hull_meV_per_atom": 16, "band_gap_eV": 3.15, "band_gap_with_spin_orbit_eV": 3.0, "magnetic_order": "none"}, "run_times": {"this_property": ["HSE06 single point with band energies (8 atoms, 36 k-points, bands at 3 k-points): 25 s on 16 vCPUs (Intel Xeon).", "HSE06 single point (8 atoms, 18 k-points): 6 s on 16 vCPUs (AMD EPYC).", "HSE06+SOC single point (8 atoms, 18 k-points): 3.0 min on 16 vCPUs (Intel Xeon).", "Together these used 55 vCPU-minutes."]}}